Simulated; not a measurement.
{"formula": "Ba3TaAs3O", "space_group": "Pnma", "property": "infrared spectrum", "method": {"name": "r²SCAN+rVV10, from the harmonic vibrations at Γ and the Born charges, with the response to a field in r²SCAN", "program": "dft", "known_error": "In our tests of r²SCAN on 200 measured infrared and Raman lines of 41 crystals, half of the frequencies were within 1.6% and nine in ten within 7%, soft ones worst, but no intensity was compared with a measurement."}, "notes": ["By symmetry, the optical modes are 14Ag + 10B1g + 14B2g + 10B3g, seen in Raman spectra alone; 13B1u + 9B2u + 13B3u, seen in infrared spectra alone; and 10Au, seen in neither.", "Only a few kinds of bond are examined in naming a mode's motion, so it may also stretch others.", "The lines are at their harmonic, transverse frequencies. Stability away from Γ wasn't calculated. Intensities are areas, averaged over directions and for a mole of the formula as it's written. A relative one has the largest as 100, and is null where symmetry forbids the line. Brackets give the direction of the field that is absorbed. Only the main shares of the kinetic energy are given.", "The values leave out spin–orbit coupling.", "The remaining notes are on the crystal's structure and ground state.", "The gap in r²SCAN+rVV10 is typically 20 to 30% too narrow, by our tests."], "caution": "Some of these results are doubtful; see the notes after them.", "structure": {"cell": {"a": 6.747, "b": 11.113, "c": 13.498}, "sites": [["Ba", "4c", 0.2228, 0.25, 0.1267], ["Ba", "8d", 0.2433, 0.546, 0.3681], ["Ta", "4c", 0.162, 0.25, 0.545], ["As", "4c", 0.2238, 0.25, 0.3656], ["As", "8d", 0.2355, 0.5558, 0.1169], ["O", "4c", 0.3864, 0.25, 0.9464]], "relaxed_in": "r²SCAN+rVV10", "starting_structure": "a measured one from the Crystallography Open Database"}, "values": {"infrared_active_lines": 35, "strongest_line_cm-1": 677, "its_intensity_km_per_mol": 717, "total_intensity_km_per_mol": 2535, "highest_polar_longitudinal_frequency_cm-1": 696, "lines": [{"frequency_cm-1": 15, "symmetry": "Au", "relative_intensity": null, "raman_active": false, "kinetic_energy": "Ba 45%, As 34%, Ta 20%"}, {"frequency_cm-1": 23, "symmetry": "Ag", "relative_intensity": null, "raman_active": true, "kinetic_energy": "Ba 59%, As 35%"}, {"frequency_cm-1": 34, "symmetry": "B1u (∥ c)", "relative_intensity": 0, "raman_active": false, "kinetic_energy": "Ba 45%, As 28%, Ta 25%"}, {"frequency_cm-1": 44, "symmetry": "B1g", "relative_intensity": null, "raman_active": true, "kinetic_energy": "Ba 51%, As 38%"}, {"frequency_cm-1": 45, "symmetry": "B2u (∥ b)", "relative_intensity": 2, "raman_active": false, "kinetic_energy": "Ba 64%, As 34%"}, {"frequency_cm-1": 45, "symmetry": "B3g", "relative_intensity": null, "raman_active": true, "kinetic_energy": "Ba 52%, As 36%"}, {"frequency_cm-1": 46, "symmetry": "Ag", "relative_intensity": null, "raman_active": true, "kinetic_energy": "Ba 44%, Ta 27%, As 26%"}, {"frequency_cm-1": 48, "symmetry": "B2g", "relative_intensity": null, "raman_active": true, "kinetic_energy": "Ba 49%, Ta 28%, As 20%"}, {"frequency_cm-1": 48, "symmetry": "Au", "relative_intensity": null, "raman_active": false, "kinetic_energy": "Ba 63%, As 34%"}, {"frequency_cm-1": 50, "symmetry": "B3u (∥ a)", "relative_intensity": 0, "raman_active": false, "kinetic_energy": "Ba 56%, As 37%"}, {"frequency_cm-1": 52, "symmetry": "B3g", "relative_intensity": null, "raman_active": true, "kinetic_energy": "Ba 80%, As 20%"}, {"frequency_cm-1": 55, "symmetry": "B1g", "relative_intensity": null, "raman_active": true, "kinetic_energy": "Ba 61%, As 28%"}, {"frequency_cm-1": 59, "symmetry": "B2g", "relative_intensity": null, "raman_active": true, "kinetic_energy": "Ba 51%, As 37%"}, {"frequency_cm-1": 61, "symmetry": "Au", "relative_intensity": null, "raman_active": false, "kinetic_energy": "Ba 66%, As 29%"}, {"frequency_cm-1": 61, "symmetry": "B2g", "relative_intensity": null, "raman_active": true, "kinetic_energy": "Ba 41%, As 29%, Ta 28%"}, {"frequency_cm-1": 65, "symmetry": "B2u (∥ b)", "relative_intensity": 0, "raman_active": false, "kinetic_energy": "Ba 84%, As 16%"}, {"frequency_cm-1": 67, "symmetry": "B1g", "relative_intensity": null, "raman_active": true, "kinetic_energy": "Ba 83%, As 17%"}, {"frequency_cm-1": 69, "symmetry": "B3g", "relative_intensity": null, "raman_active": true, "kinetic_energy": "Ba 53%, Ta 25%, As 19%"}, {"frequency_cm-1": 69, "symmetry": "B1u (∥ c)", "relative_intensity": 3, "raman_active": false, "kinetic_energy": "Ba 68%, As 31%"}, {"frequency_cm-1": 75, "symmetry": "Ag", "relative_intensity": null, "raman_active": true, "kinetic_energy": "Ba 55%, As 25%, Ta 19%"}, {"frequency_cm-1": 76, "symmetry": "B1u (∥ c)", "relative_intensity": 6, "raman_active": false, "kinetic_energy": "Ba 68%, As 17%"}, {"frequency_cm-1": 77, "symmetry": "Au", "relative_intensity": null, "raman_active": false, "kinetic_energy": "Ba 80%, As 18%"}, {"frequency_cm-1": 78, "symmetry": "B3u (∥ a)", "relative_intensity": 0, "raman_active": false, "kinetic_energy": "Ba 68%, Ta 19%"}, {"frequency_cm-1": 81, "symmetry": "B2g", "relative_intensity": null, "raman_active": true, "kinetic_energy": "Ba 80%"}, {"frequency_cm-1": 82, "symmetry": "Ag", "relative_intensity": null, "raman_active": true, "kinetic_energy": "Ba 65%, Ta 23%"}, {"frequency_cm-1": 84, "symmetry": "B3g", "relative_intensity": null, "raman_active": true, "kinetic_energy": "Ba 80%, As 20%"}, {"frequency_cm-1": 88, "symmetry": "B1g", "relative_intensity": null, "raman_active": true, "kinetic_energy": "Ba 86%"}, {"frequency_cm-1": 91, "symmetry": "B2u (∥ b)", "relative_intensity": 20, "raman_active": false, "kinetic_energy": "Ba 50%, As 43%"}, {"frequency_cm-1": 91, "symmetry": "B3u (∥ a)", "relative_intensity": 0, "raman_active": false, "kinetic_energy": "Ba 46%, Ta 27%, As 25%"}, {"frequency_cm-1": 93, "symmetry": "Au", "relative_intensity": null, "raman_active": false, "kinetic_energy": "As 50%, Ba 45%"}, {"frequency_cm-1": 95, "symmetry": "B2g", "relative_intensity": null, "raman_active": true, "kinetic_energy": "Ba 77%"}, {"frequency_cm-1": 97, "symmetry": "B3u (∥ a)", "relative_intensity": 4, "raman_active": false, "kinetic_energy": "Ba 72%, Ta 17%"}, {"frequency_cm-1": 98, "symmetry": "B2u (∥ b)", "relative_intensity": 3, "raman_active": false, "kinetic_energy": "Ba 54%, As 44%"}, {"frequency_cm-1": 100, "symmetry": "B3g", "relative_intensity": null, "raman_active": true, "kinetic_energy": "As 55%, Ba 43%"}, {"frequency_cm-1": 100, "symmetry": "Ag", "relative_intensity": null, "raman_active": true, "kinetic_energy": "Ba 81%"}, {"frequency_cm-1": 101, "symmetry": "B1g", "relative_intensity": null, "raman_active": true, "kinetic_energy": "As 69%, Ta 25%"}, {"frequency_cm-1": 102, "symmetry": "Ag", "relative_intensity": null, "raman_active": true, "kinetic_energy": "Ba 66%, As 16%, Ta 16%"}, {"frequency_cm-1": 102, "symmetry": "B1u (∥ c)", "relative_intensity": 5, "raman_active": false, "kinetic_energy": "Ba 65%, As 24%"}, {"frequency_cm-1": 103, "symmetry": "B3u (∥ a)", "relative_intensity": 0, "raman_active": false, "kinetic_energy": "Ba 70%, As 28%"}, {"frequency_cm-1": 104, "symmetry": "B1u (∥ c)", "relative_intensity": 14, "raman_active": false, "kinetic_energy": "Ba 53%, As 41%"}, {"frequency_cm-1": 106, "symmetry": "B1g", "relative_intensity": null, "raman_active": true, "kinetic_energy": "Ba 69%, As 26%"}, {"frequency_cm-1": 109, "symmetry": "B3g", "relative_intensity": null, "raman_active": true, "kinetic_energy": "As 45%, Ba 43%"}, {"frequency_cm-1": 109, "symmetry": "B2g", "relative_intensity": null, "raman_active": true, "kinetic_energy": "Ba 60%, As 30%"}, {"frequency_cm-1": 111, "symmetry": "Ag", "relative_intensity": null, "raman_active": true, "kinetic_energy": "As 65%, Ba 22%"}, {"frequency_cm-1": 114, "symmetry": "B2u (∥ b)", "relative_intensity": 7, "raman_active": false, "kinetic_energy": "Ba 63%, As 24%"}, {"frequency_cm-1": 114, "symmetry": "B3u (∥ a)", "relative_intensity": 3, "raman_active": false, "kinetic_energy": "As 61%, Ba 30%"}, {"frequency_cm-1": 115, "symmetry": "B1u (∥ c)", "relative_intensity": 2, "raman_active": false, "kinetic_energy": "As 52%, Ba 28%, Ta 18%"}, {"frequency_cm-1": 116, "symmetry": "Au", "relative_intensity": null, "raman_active": false, "kinetic_energy": "Ba 54%, As 27%, Ta 19%"}, {"frequency_cm-1": 117, "symmetry": "B2g", "relative_intensity": null, "raman_active": true, "kinetic_energy": "As 63%, Ba 31%"}, {"frequency_cm-1": 117, "symmetry": "B2u (∥ b)", "relative_intensity": 0, "raman_active": false, "kinetic_energy": "As 64%, Ba 23%"}, {"frequency_cm-1": 119, "symmetry": "B1g", "relative_intensity": null, "raman_active": true, "kinetic_energy": "As 73%, Ba 24%"}, {"frequency_cm-1": 119, "symmetry": "Au", "relative_intensity": null, "raman_active": false, "kinetic_energy": "As 64%, Ba 30%"}, {"frequency_cm-1": 120, "symmetry": "Ag", "relative_intensity": null, "raman_active": true, "kinetic_energy": "As 69%, Ba 26%"}, {"frequency_cm-1": 120, "symmetry": "B3g", "relative_intensity": null, "raman_active": true, "kinetic_energy": "As 70%, Ba 27%"}, {"frequency_cm-1": 122, "symmetry": "B3u (∥ a)", "relative_intensity": 22, "raman_active": false, "kinetic_energy": "As 51%, Ba 42%"}, {"frequency_cm-1": 122, "symmetry": "B1u (∥ c)", "relative_intensity": 0, "raman_active": false, "kinetic_energy": "As 53%, Ba 44%"}, {"frequency_cm-1": 124, "symmetry": "B2g", "relative_intensity": null, "raman_active": true, "kinetic_energy": "As 66%, Ba 30%"}, {"frequency_cm-1": 128, "symmetry": "Ag", "relative_intensity": null, "raman_active": true, "kinetic_energy": "As 62%, Ba 37%"}, {"frequency_cm-1": 130, "symmetry": "B3u (∥ a)", "relative_intensity": 12, "raman_active": false, "kinetic_energy": "As 63%, Ba 28%"}, {"frequency_cm-1": 132, "symmetry": "B1u (∥ c)", "relative_intensity": 0, "raman_active": false, "kinetic_energy": "Ba 48%, As 47%"}, {"frequency_cm-1": 135, "symmetry": "B2g", "relative_intensity": null, "raman_active": true, "kinetic_energy": "Ba 62%, As 26%"}, {"frequency_cm-1": 136, "symmetry": "B1u (∥ c)", "relative_intensity": 0, "raman_active": false, "kinetic_energy": "Ta 41%, Ba 29%, As 26%"}, {"frequency_cm-1": 139, "symmetry": "Au", "relative_intensity": null, "raman_active": false, "kinetic_energy": "As 85%"}, {"frequency_cm-1": 140, "symmetry": "B3u (∥ a)", "relative_intensity": 3, "raman_active": false, "kinetic_energy": "Ba 36%, Ta 33%, As 28%"}, {"frequency_cm-1": 140, "symmetry": "B1g", "relative_intensity": null, "raman_active": true, "kinetic_energy": "As 79%, Ba 19%"}, {"frequency_cm-1": 141, "symmetry": "B2g", "relative_intensity": null, "raman_active": true, "kinetic_energy": "As 46%, Ta 36%"}, {"frequency_cm-1": 142, "symmetry": "B2u (∥ b)", "relative_intensity": 9, "raman_active": false, "kinetic_energy": "As 87%"}, {"frequency_cm-1": 142, "symmetry": "B3g", "relative_intensity": null, "raman_active": true, "kinetic_energy": "As 76%, Ba 21%"}, {"frequency_cm-1": 144, "symmetry": "Ag", "relative_intensity": null, "raman_active": true, "kinetic_energy": "Ba 43%, Ta 31%, As 23%"}, {"frequency_cm-1": 250, "symmetry": "Ag", "relative_intensity": null, "raman_active": true, "kinetic_energy": "As 78%, Ta 20%", "motion": "stretches Ta–As"}, {"frequency_cm-1": 250, "symmetry": "B1u (∥ c)", "relative_intensity": 21, "raman_active": false, "kinetic_energy": "As 67%, Ta 25%", "motion": "stretches Ta–As"}, {"frequency_cm-1": 251, "symmetry": "B2g", "relative_intensity": null, "raman_active": true, "kinetic_energy": "As 77%, Ta 22%", "motion": "stretches Ta–As"}, {"frequency_cm-1": 254, "symmetry": "B3u (∥ a)", "relative_intensity": 3, "raman_active": false, "kinetic_energy": "As 87%", "motion": "stretches Ta–As"}, {"frequency_cm-1": 255, "symmetry": "B3g", "relative_intensity": null, "raman_active": true, "kinetic_energy": "As 57%, Ta 36%", "motion": "stretches Ta–As"}, {"frequency_cm-1": 256, "symmetry": "Au", "relative_intensity": null, "raman_active": false, "kinetic_energy": "As 59%, Ta 38%", "motion": "stretches Ta–As"}, {"frequency_cm-1": 257, "symmetry": "B3u (∥ a)", "relative_intensity": 0, "raman_active": false, "kinetic_energy": "As 58%, O 25%, Ta 17%", "motion": "stretches Ta–As"}, {"frequency_cm-1": 258, "symmetry": "B2u (∥ b)", "relative_intensity": 31, "raman_active": false, "kinetic_energy": "As 58%, Ta 35%", "motion": "stretches Ta–As"}, {"frequency_cm-1": 258, "symmetry": "B1u (∥ c)", "relative_intensity": 6, "raman_active": false, "kinetic_energy": "As 84%", "motion": "stretches Ta–As"}, {"frequency_cm-1": 258, "symmetry": "Ag", "relative_intensity": null, "raman_active": true, "kinetic_energy": "As 71%, Ta 18%", "motion": "stretches Ta–As"}, {"frequency_cm-1": 259, "symmetry": "B1g", "relative_intensity": null, "raman_active": true, "kinetic_energy": "As 56%, Ta 30%", "motion": "stretches Ta–As"}, {"frequency_cm-1": 261, "symmetry": "B2g", "relative_intensity": null, "raman_active": true, "kinetic_energy": "As 76%, Ta 21%", "motion": "stretches Ta–As"}, {"frequency_cm-1": 303, "symmetry": "B2g", "relative_intensity": null, "raman_active": true, "kinetic_energy": "O 94%", "motion": "turns TaO groups"}, {"frequency_cm-1": 305, "symmetry": "B1u (∥ c)", "relative_intensity": 29, "raman_active": false, "kinetic_energy": "O 88%", "motion": "turns TaO groups"}, {"frequency_cm-1": 307, "symmetry": "Ag", "relative_intensity": null, "raman_active": true, "kinetic_energy": "O 84%", "motion": "turns TaO groups"}, {"frequency_cm-1": 317, "symmetry": "B3u (∥ a)", "relative_intensity": 0, "raman_active": false, "kinetic_energy": "O 70%", "motion": "turns TaO groups"}, {"frequency_cm-1": 327, "symmetry": "Au", "relative_intensity": null, "raman_active": false, "kinetic_energy": "O 93%", "motion": "turns TaO groups"}, {"frequency_cm-1": 330, "symmetry": "B2u (∥ b)", "relative_intensity": 43, "raman_active": false, "kinetic_energy": "O 89%", "motion": "turns TaO groups"}, {"frequency_cm-1": 330, "symmetry": "B3g", "relative_intensity": null, "raman_active": true, "kinetic_energy": "O 90%", "motion": "turns TaO groups"}, {"frequency_cm-1": 337, "symmetry": "B1g", "relative_intensity": null, "raman_active": true, "kinetic_energy": "O 83%", "motion": "turns TaO groups"}, {"frequency_cm-1": 675, "symmetry": "Ag", "relative_intensity": null, "raman_active": true, "kinetic_energy": "O 92%", "motion": "stretches Ta–O"}, {"frequency_cm-1": 677, "symmetry": "B2g", "relative_intensity": null, "raman_active": true, "kinetic_energy": "O 92%", "motion": "stretches Ta–O"}, {"frequency_cm-1": 677, "symmetry": "B3u (∥ a)", "relative_intensity": 100, "raman_active": false, "kinetic_energy": "O 92%", "motion": "stretches Ta–O"}, {"frequency_cm-1": 682, "symmetry": "B1u (∥ c)", "relative_intensity": 0, "raman_active": false, "kinetic_energy": "O 92%", "motion": "stretches Ta–O"}]}, "ground_state": {"method": "r²SCAN+rVV10", "program": "dft", "energy_above_hull_meV_per_atom": 0, "magnetic_order": "none"}, "notes_on_the_results": {"notes": ["The Born charges, as means over directions and each element's atoms, are 2.64 for Ba, 2.20 for Ta, −2.65 for As and −2.16 for O. A line's dipole needn't follow from the mean Born charges, since their principal values run from 1.93 to 3.36 for Ba, from 1.29 to 3.17 for Ta, from −4.29 to −1.75 for As and from −3.49 to −1.29 for O.", "The lowest vibration at Γ, at 15 cm⁻¹, is too near zero to tell whether the crystal would distort."]}, "run_times": {"this_property": ["r²SCAN+rVV10 finite-difference Γ-point phonons with their ground state (32 atoms, 24 k-points): 8.8 min on 16 vCPUs (Intel Xeon).", "r²SCAN DFPT permittivity and Born charges with their ground state (32 atoms, 24 k-points, further k-points of its own for the field's response): 2.3 min on 16 vCPUs (AMD EPYC).", "Together these used 3.0 vCPU-hours."]}}